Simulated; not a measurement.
{"formula": "SrB2TeO6", "space_group": "R-3", "property": "Bader charges", "method": {"name": "r²SCAN, with Bader's analysis of the density", "program": "our DFT code", "known_error": "In our tests on over 100 crystals, our DFT code's and VASP's mean charges of an element differed by 0.01 e in the median, and by about 0.3 e at most, in perchlorates, where our DFT code's match a calculation with all the electrons."}, "notes": ["A Bader charge is not an oxidation state: in a salt it's usually smaller, and in an alloy it also counts how the atoms share the space.", "Our own script averages the atoms' charges, and gives any maximum of the density on a bond between two like atoms of a non-metal or metalloid to those atoms.", "The values leave out spin–orbit coupling.", "The remaining notes are on the crystal's structure and ground state.", "The gap in r²SCAN is typically 20 to 30% too narrow, by our tests.", "With spin–orbit coupling a gap in r²SCAN is usually too narrow, so it needn't be nearer the real one than the gap without."], "values": {"mean_charges_e": {"Sr": 1.7, "B": 2.41, "Te": 2.49, "O": -1.5}, "mean_basin_volumes_Å3": {"Sr": 17.1, "B": 1.7, "Te": 13.8, "O": 15.6}}, "structure": {"cell": {"a": 5.049, "c": 17.365}, "sites": [["Sr", "3a", 0, 0, 0], ["B", "6c", 0, 0, 0.2394], ["Te", "3b", 0, 0, 0.5], ["O", "18f", 0.0322, 0.2876, 0.2418]], "relaxed_in": "r²SCAN", "starting_structure": "a calculated one from the Open Quantum Materials Database"}, "ground_state": {"method": "r²SCAN", "program": "our DFT code", "energy_above_hull_meV_per_atom": 135, "magnetic_order": "none"}, "run_times": {"this_property": ["Our DFT code, r²SCAN single point with Bader charges (10 atoms, 320 k-points): 11 s on 4 vCPUs (AMD EPYC)."]}}